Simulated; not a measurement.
{"conductor": "PtAl (B20)", "space_group": "P2_13 (198)", "shape": "a free-standing wire along [100]", "atoms_in_the_bare_cut's_repeat": "Al33Pt33", "nominal_diameter_nm_at_r²SCAN's_lattice": 1.58, "series": ["The wires of PtAl (B20) along [100]"], "about": "The ballistic conductance counts the channels that are open along the current, with the atoms at rest. It's the most that this perfect periodic structure could pass, with ideal contacts, and isn't a resistivity: a real line conducts far less once it's longer than a mean free path, and roughness can scatter its surface's states most.", "method": "Plane-wave PAW DFT in VASP, in r²SCAN, PBEsol, RPBE and PBEsol+SOC, at 450 eV, with the datasets Al and Pt, about 11 Å of vacuum and no dipole correction. The structure is r²SCAN's, and in PBEsol and RPBE it's scaled evenly to that method's own bulk volume, without being relaxed again. PBEsol+SOC adds spin–orbit coupling to PBEsol's converged potential, without further self-consistency. The self-consistent run, which gives the work function, has a Gaussian smearing of 0.06 eV, and k-points that span 60 Å or more. In its fixed potential we took the bands and their slopes at 51 k-points in r²SCAN, on a mesh that is 3 times as fine near the Fermi level. Our own script then continued each level linearly across its cell of that mesh, found the chemical potential at 300 K, and averaged the number of open channels over the electrons' energies. The bulk's values are calculated likewise, along the same direction. The nominal diameter and cross-section are those of a cylinder that holds the conductor's atoms at the bulk's mean volume for an atom. The excess energy is at 0 K, over as much of the bulk crystal as its atoms make. 1 fΩ m² is 10⁻¹⁵ Ω m², and one quantum is 77.5 µS.", "structure_found_by": "Of the round cuts of about this diameter through the crystal, we took the one that breaks the fewest bonds for its girth and keeps near the formula, by a count of bonds and not by DFT. It keeps r²SCAN's bulk lattice along its axis, in the shortest repeat. PBEsol relaxed all its atoms, both as cut and from a shaken start with no symmetry. The shaken one ended no lower, to within 16 meV, so r²SCAN then relaxed the other. Longer repeats and other packings weren't searched, so it needn't be the lowest form, and a real wire might reconstruct or break up. r²SCAN's relaxation has 0.1 eV of smearing, and k-points that span 40 Å or more. With those it also tried a start with parallel moments and one with mixed signs. No moment of 0.1 μB stayed that lowers the cell by 3 meV, so the final runs start with no spin.", "tests": "Our sums gave free electrons' exact conductance within 1% in one, two and three dimensions, but they can miscount at a node or a small gap, usually upwards, unless the mesh there is very fine. Several metals' bulk conductances are within about 1% of those that a second code, our DFT code, gave by another method, and CoSi's and CuAl2's within 3%. A finer mesh moved most tested bulks' by at most about 1%. In six wires, of Cu, Ru, Mo, NiAl, CoSi and NbAs, a cutoff of 600 eV, 5 Å more vacuum or denser k-points in the self-consistent run moved r²SCAN's conductance by at most 1.3%, its excess energy by 0.2% and its work function by 0.09 eV (2%). Two other settings matter more. ", "lab_check": "The conductance hasn't been checked against measurements. The work functions missed our check, on 24 clean faces of ten elements, in films of 1.5 nm or more, against Derry, Kern and Worth's recommended values (as arXiv:1902.07811 quotes them). On average r²SCAN's were 0.28 eV (5.9%) off, PBEsol's 0.20 eV (4.2%) and RPBE's 0.41 eV (8.7%), mostly too low, where our mark was 5%. Their changes between faces were 38 to 43% off, against a mark of 35%, though about 89% had the right sign.", "results": {"r²SCAN": {"ballistic_conductance_along": {"[100]": {"in_quanta_of_2e2_over_h": 4.88, "per_area_of_the_cross_section_per_fOhm_m2": 0.192, "the_bulk's_per_fOhm_m2": 0.202, "over_the_bulk's": 0.952, "quanta_with_the_chemical_potential_shifted_by_eV": {"-0.2": 4.21, "-0.1": 4.3, "+0.1": 3.11, "+0.2": 4.13}, "conductivity_over_the_bulk's_if_all_states_had_one_lifetime": 0.542}}, "density_of_states_at_the_chemical_potential_per_eV_and_atom_of_the_conductor": 0.261, "the_bulk's_density_of_states": 0.136, "work_function_eV": 4.59, "excess_energy_eV_per_atom": 0.423, "excess_energy_per_nominal_surface_J_m2": 1.85}, "PBEsol": {"lengths_scaled_by": 0.9981, "ballistic_conductance_along": {"[100]": {"in_quanta_of_2e2_over_h": 4.87, "per_area_of_the_cross_section_per_fOhm_m2": 0.193, "the_bulk's_per_fOhm_m2": 0.209, "over_the_bulk's": 0.924, "quanta_with_the_chemical_potential_shifted_by_eV": {"-0.2": 4.45, "-0.1": 4.36, "+0.1": 3.13, "+0.2": 4.27}, "conductivity_over_the_bulk's_if_all_states_had_one_lifetime": 0.506}}, "density_of_states_at_the_chemical_potential_per_eV_and_atom_of_the_conductor": 0.287, "the_bulk's_density_of_states": 0.149, "work_function_eV": 4.62, "excess_energy_eV_per_atom": 0.445, "excess_energy_per_nominal_surface_J_m2": 1.95}, "RPBE": {"lengths_scaled_by": 1.0133, "ballistic_conductance_along": {"[100]": {"in_quanta_of_2e2_over_h": 4.85, "per_area_of_the_cross_section_per_fOhm_m2": 0.187, "the_bulk's_per_fOhm_m2": 0.232, "over_the_bulk's": 0.805, "quanta_with_the_chemical_potential_shifted_by_eV": {"-0.2": 4.73, "-0.1": 4.37, "+0.1": 3.43, "+0.2": 4.51}, "conductivity_over_the_bulk's_if_all_states_had_one_lifetime": 0.458}}, "density_of_states_at_the_chemical_potential_per_eV_and_atom_of_the_conductor": 0.29, "the_bulk's_density_of_states": 0.185, "work_function_eV": 4.44, "excess_energy_eV_per_atom": 0.348, "excess_energy_per_nominal_surface_J_m2": 1.48}, "PBEsol+SOC": {"lengths_scaled_by": 0.9981, "ballistic_conductance_along": {"[100]": {"in_quanta_of_2e2_over_h": 4.8, "per_area_of_the_cross_section_per_fOhm_m2": 0.19, "the_bulk's_per_fOhm_m2": 0.198, "over_the_bulk's": 0.963, "quanta_with_the_chemical_potential_shifted_by_eV": {"-0.2": 4.25, "-0.1": 3.93, "+0.1": 3.33, "+0.2": 4.32}, "conductivity_over_the_bulk's_if_all_states_had_one_lifetime": 0.525}}, "density_of_states_at_the_chemical_potential_per_eV_and_atom_of_the_conductor": 0.298, "the_bulk's_density_of_states": 0.167}}, "agreement_on_the_conductance_per_area": {"[100]": {"range_across_methods_as_percent_of_their_mean": 3, "it_is": "below the bulk's in every method"}}, "inside_the_wire": {"about": "In r²SCAN. The shares of the conductance along [100] weigh each state by its projections on the atoms' spheres, which favour d orbitals.", "a_bond_joins_atoms_of_the_ideal_cut_within_A": 3.12, "percent_of_the_bulk's_bonds_lost": 17, "mean_change_in_a_bond's_length_percent": -0.8, "widest_distance_across_between_nuclei_A": 15.4, "percent_of_atoms_that_lost_a_bond": 55, "percent_of_the_conductance_on_those": 61}, "structure_in_r²SCAN": {"repeat_A": [[4.8774, 0.0, 0.0]], "currents'_directions": {"[100]": [1.0, 0.0, 0.0]}, "atoms_A": [["Pt", 0.744, 7.472, 12.417], ["Al", 4.139, 5.952, 10.857], ["Al", 1.693, 5.055, 12.4], ["Al", 3.181, 7.477, 13.297], ["Pt", 1.7, 5.954, 9.959], ["Pt", 3.19, 8.36, 10.896], ["Al", 0.743, 8.385, 10.007], ["Pt", 4.13, 5.081, 13.284], ["Pt", 3.214, 3.554, 10.88], ["Pt", 1.675, 5.951, 14.833], ["Al", 3.193, 7.486, 8.424], ["Al", 1.661, 9.911, 12.402], ["Pt", 4.166, 5.075, 8.41], ["Pt", 4.096, 9.939, 13.321], ["Al", 0.758, 3.506, 9.961], ["Al", 0.716, 8.375, 14.851], ["Al", 4.096, 10.83, 10.91], ["Al", 4.152, 5.994, 15.733], ["Pt", 0.75, 7.508, 7.611], ["Pt", 0.767, 2.668, 12.35], ["Al", 1.737, 5.077, 7.54], ["Al", 3.18, 2.634, 13.292], ["Pt", 1.655, 10.754, 10.008], ["Pt", 3.156, 8.353, 15.678], ["Pt", 4.072, 9.894, 8.511], ["Al", 0.763, 3.516, 14.804], ["Al", 3.185, 2.663, 8.503], ["Al", 1.694, 9.884, 7.606], ["Pt", 3.182, 3.63, 15.622], ["Pt", 1.68, 10.725, 14.773], ["Pt", 0.761, 12.348, 12.411], ["Pt", 0.831, 7.487, 17.282], ["Al", 4.144, 5.989, 5.87], ["Al", 4.115, 0.964, 10.902], ["Al", 4.035, 10.805, 15.78], ["Pt", 0.81, 2.657, 7.521], ["Pt", 1.699, 1.067, 10.077], ["Pt", 3.284, 8.389, 5.998], ["Al", 1.683, 5.087, 17.398], ["Al", 3.194, 12.502, 13.286], ["Pt", 3.21, 3.542, 6.002], ["Pt", 1.777, 1.164, 14.907], ["Al", 3.195, 12.448, 8.404], ["Al", 1.767, 9.906, 17.425], ["Al", 1.785, 0.278, 12.534], ["Al", 3.236, 7.412, 18.106], ["Pt", 1.701, 6.034, 5.22], ["Pt", 3.169, 13.145, 10.831], ["Al", 0.804, 8.42, 5.197], ["Al", 0.672, 13.169, 9.976], ["Pt", 4.186, 0.363, 13.358], ["Pt", 4.108, 5.084, 18.057], ["Pt", 0.742, 12.235, 7.638], ["Pt", 0.737, 2.705, 17.214], ["Al", 4.114, 10.867, 6.034], ["Al", 4.222, 1.138, 15.741], ["Al", 0.757, 3.742, 5.242], ["Al", 0.716, 13.161, 14.796], ["Pt", 4.054, 0.288, 8.431], ["Pt", 4.171, 9.766, 18.025], ["Al", 1.64, 0.206, 7.757], ["Al", 3.153, 2.686, 17.963], ["Pt", 1.651, 10.704, 5.336], ["Pt", 3.209, 13.132, 15.63], ["Pt", 0.727, 12.091, 17.076], ["Al", 3.826, 1.209, 6.205]]}, "run_times": ["r²SCAN relaxation of a bulk crystal, in VASP, 2 runs (8 atoms): 48 to 188 s each on 16 vCPUs (AMD EPYC).", "r²SCAN bands of a bulk crystal, in VASP (8 atoms): 1,477 s on 32 vCPUs (AMD EPYC).", "PBEsol relaxation of a bulk crystal, in VASP, 2 runs (8 atoms): 23 to 57 s each on 16 vCPUs (AMD EPYC, Intel Xeon).", "PBEsol bands of a bulk crystal, in VASP (8 atoms): 867 s on 32 vCPUs (Intel Xeon).", "RPBE relaxation of a bulk crystal, in VASP, 2 runs (8 atoms): 16 to 48 s each on 16 vCPUs (Intel Xeon).", "RPBE bands of a bulk crystal, in VASP (8 atoms): 452 s on 32 vCPUs (AMD EPYC).", "PBEsol bands with spin–orbit coupling of a bulk crystal, in VASP (8 atoms): 1,218 s on 32 vCPUs (Intel Xeon).", "PBEsol relaxation of a wire, in VASP, 2 runs (66 atoms): 4,154 to 4,710 s each on 32 vCPUs (AMD EPYC).", "r²SCAN relaxation of a wire, in VASP (66 atoms): 4,189 s on 32 vCPUs (AMD EPYC).", "r²SCAN single point of a wire, in VASP, 2 runs (66 atoms): 2,867 to 4,186 s each on 32 vCPUs (AMD EPYC).", "r²SCAN bands of a wire, in VASP (66 atoms): 8,195 s on 32 vCPUs (AMD EPYC).", "r²SCAN single point of a bulk crystal, in VASP (8 atoms): 320 s on 16 vCPUs (AMD EPYC).", "PBEsol bands of a wire, in VASP (66 atoms): 6,503 s on 32 vCPUs (AMD EPYC).", "PBEsol single point of a bulk crystal, in VASP (8 atoms): 139 s on 16 vCPUs (Intel Xeon).", "RPBE bands of a wire, in VASP (66 atoms): 8,659 s on 32 vCPUs (AMD EPYC).", "RPBE single point of a bulk crystal, in VASP (8 atoms): 107 s on 16 vCPUs (Intel Xeon).", "PBEsol bands with spin–orbit coupling of a wire, in VASP (66 atoms): 35,669 s on 32 vCPUs (Intel Xeon)."]}